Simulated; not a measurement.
{"formula": "MnAlGe", "space_group": "Amm2", "property": "magnetic ground state among collinear orders", "method": {"name": "r²SCAN", "program": "dft", "known_error": "On metals of V to Ni other than oxides and halides in our tests, it told rightly whether a magnet has a net moment or is an antiferromagnet in 82 of 96, made strong magnets' net moments 14% too large on average, and gave moments to 13 of 22 that have no magnetic order. Its competing phases and elements may have used any of our builds. Put on one zero, their energies agreed within 0.13 meV per atom in nine of ten, but about one magnetic run in fifty ended in another state."}, "notes": ["The moments are spins alone, and a site's is that within a sphere whose radius is about 0.4 of its atom's shortest bond.", "Plain r²SCAN's moments in the antiferromagnetic metals that we tested were about right where the measured ones are large, but 1 to 2 μB too high where those are about 2 μB or less. Plain r²SCAN also gives moments, small or large, to many metals that have no magnetic order."], "caution": "Some of these results are doubtful; see the notes after them.", "structure": {"cell": {"a": 4.275, "b": 5.292, "c": 8.549}, "sites": [["Mn", "4d", 0, 0.2456, 0], ["Al", "2a", 0, 0, 0.2545], ["Al", "2b", 0.5, 0, 0.4899], ["Ge", "2a", 0, 0, 0.7465], ["Ge", "2b", 0.5, 0, 0.0212]], "relaxed_in": "r²SCAN", "starting_structure": "a calculated one from the Alexandria database"}, "values": {"magnetic_order": "antiferromagnetic", "kind_of_order_is_decided_in_this_method": true, "net_moment_μB_per_formula_unit": 0.0, "site_moments_μB": {"Mn": [2.51, -2.51]}, "list_of_orders": [{"order": "the ground state's order (spins opposed in none of the Mn–Mn pairs at 2.60 Å, all at 4.28 Å and all at 5.00 Å)", "energy_meV_per_magnetic_atom": -71}, {"order": "spins opposed in none of the Mn–Mn pairs at 2.60 Å, half at 4.28 Å and all at 5.00 Å", "energy_meV_per_magnetic_atom": -0.6}, {"order": "parallel spins", "energy_meV_per_magnetic_atom": 0}, {"order": "spins opposed in none of the Mn–Mn pairs at 2.60 Å, half at 4.28 Å and none at 5.00 Å", "energy_meV_per_magnetic_atom": 1.4}, {"order": "spins opposed in all of the Mn–Mn pairs at 2.60 Å, half at 4.28 Å and all at 5.00 Å", "energy_meV_per_magnetic_atom": 256}]}, "measured": ["Measured on MnAlGe (Cu2Sb type, P4/nmm): saturation moment per atom 0.567 μB.", "Measured on MnAlGe (Cu2Sb type, P4/nmm): saturation moment per atom 0.567 μB (spontaneous moment)."], "ground_state": {"method": "r²SCAN", "program": "dft", "energy_above_hull_meV_per_atom": 132}, "notes_on_the_results": {"notes": ["By their coarse meshes of k-points, the list's energies can be several meV off.", "Another structure of this formula, a measured one (COD 9008318) in space group P4/nmm, lies 112 meV per atom below the crystal.", "Spins are parallel out to 2.69 Å, and opposed in all of the Mn–Mn pairs at 4.28 Å and in all at 5.00 Å. The spins form alternating (102) layers, 3.0 Å apart.", "This is the lowest state found from 23 collinear starts. The list's distances and energies, per Mn, are from rougher runs with fewer k-points, on one structure close to the final one. With the two compared states relaxed and with the full k-points, this state lies 24 meV per Mn below parallel spins. The list leaves out further states, from +277 up."]}}